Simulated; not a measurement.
{"step": "Ti(CH3)Cp2* → Ti(CH3)(Cp)* + (Cp)*", "abbreviations": {"Cp": "cyclopentadienyl, C5H5"}, "face": "C54-TiSi₂(131)", "about": "Part of a network of reactions for the thermal atomic layer deposition of TiSi2 on itself. The slab was cut from the crystal at rev-vdW-DF2's lattice (a = 4.805, b = 8.267, c = 8.541 Å), and is 7.5 Å thick, with its lowest 50% of atoms held and Si and Ti outermost. In rev-vdW-DF2 its surface energy is 10% above that of the lowest face that was tried, (111), at chemical potentials midway between those of the film's equilibria with its two neighbouring solids. In rev-vdW-DF2's tests of this slab with Cl, CO and an adatom, a finer k-mesh than the energies' moved an energy of adsorption by up to 0.01 eV (0.8%), a wider cell (where the site was the same) by 0.008 eV (0.5%), and more held layers by 0.01 eV (0.7%), where the percentages are of those energies' mean size. By rev-vdW-DF2's static energies this ending would take up more Si even at the film's Si-poor limit, so a lone fragment here binds to a face that would probably be partly covered. The film is taken to be this form of the crystal, though it may grow in another, or be amorphous.", "method": "Plane-wave PAW DFT in our DFT code. rev-vdW-DF2 made the structures and vibrations, from starts that learned potentials proposed, and r²SCAN+rVV10, optB88-vdW and RPBE are single points on those structures. optB88-vdW is close kin to rev-vdW-DF2, so their agreement shows little, and RPBE has no dispersion, so it binds large fragments too weakly. A star marks what is adsorbed. Each fragment is alone in its cell on a clean face, where a film that grows is crowded and rough. Energies are electronic, with no zero-point energy unless they say so. The slab is Ti40Si80, with its lowest 60 atoms held, in a cell of 1.84 nm² by 25 Å, with a dipole correction. Its k-mesh is 2×2 shifted for structures and 3×3 for energies, which are extrapolated from a Gaussian smearing of 0.2 eV. Each energy had a search for lower electronic states. rev-vdW-DF2's also tested for a magnet, and the other methods have spin only where it found one. Wavenumbers are with the slab held still, so by the reduced mass the stretch of a bond to one of its atoms is too low, by up to about half where that atom is much the lighter. Reactants and products are each at their lowest found, and apart, from runs that aren't among those timed here. Atoms count as bonded within 1.22 times the sum of their covalent radii plus 0.1 Å, and hollows of different stacking aren't told apart.", "search": "The learned potential PET-MAD began 32 scans, and refined the lowest, which it also tried at 24 other places. Another learned potential climbed from 32 copies of the lowest tops. DFT tried 3 of the lowest paths, and a lower one may exist. Moves between sites and conformers are taken to be faster than the step. One calculator jumped between all these structures, which is the likely cause of any warning on its trajectory's energy.", "known_errors": ["Against 15 barriers of small molecules on Ru, Rh, Ir and NiAl, derived from measurements (three are those of functionals that match molecular beams, one of them RPBE), the mean absolute error was 0.41 eV (46% of the mean size) in rev-vdW-DF2, 0.50 (55%) in r²SCAN+rVV10, 0.35 (39%) in optB88-vdW and 0.16 (18%) in RPBE. On average rev-vdW-DF2 put the 7 from the gas 0.56 eV (77%) too low, the 5 splittings on the surface 0.29 eV (31%) too low and the 3 recombinations 0.28 eV (22%) too high. In rev-vdW-DF2, 29 differences between them of over 0.2 eV (0.87 on average) were 58% off, and 86% had the right sign. So rev-vdW-DF2 missed our pass mark (0.2 eV and 25%, with differences under 50% off and 85% right in sign). RPBE met it. Trends between faces are barely tested. No measured case had a halogen, a precursor or a large ligand, or was on Mo or a silicide.", "In all 26 whole reactions that were checked against tabulated enthalpies (of metal halides, carbonyls and RuO₄), all four methods put the way from the gaseous precursor to the film too far uphill, by a mean 1.6 to 1.9 eV a molecule (47% to 57% of the mean size). Their spread doesn't show this error, and how it's shared among the steps is unknown.", "A random 162 steps were searched again on PET-MAD alone, about three times as hard and from another seed. In rev-vdW-DF2 its top was over 0.1 eV lower (about 14% of a typical barrier) in 24, and that much higher in 11. Only 10 of the lower ones were converged saddles that lead to the products, and those were at most 0.5 eV lower.", "As a test of the program alone, VASP made r²SCAN+rVV10 single points on the same structures for 1099 steps of smaller fragments without spin. Its barriers differed from our DFT code's by a mean 0.004 eV (0.6% of their mean size), and by at most 0.03."], "outcome": "The top is a saddle that was converged on DFT's forces, with a negative curvature along its mode. DFT relaxations from its two sides gave the structures before and after it. Those could stop at 0.05 eV/Å, so either may be a shelf and no true minimum.", "top_above_the_reactants_eV": {"rev-vdW-DF2": 0.17, "r²SCAN+rVV10": 0.14, "optB88-vdW": 0.15, "RPBE": 0.08, "range": "0.09 eV, 67% of their mean size (0.03 eV without RPBE)"}, "reaction_energy_eV": {"rev-vdW-DF2": -1.5, "r²SCAN+rVV10": -1.54, "optB88-vdW": -1.46, "RPBE": -1.6, "range": "0.14 eV, 9% of their mean size (0.08 eV without RPBE)", "signs": "agree"}, "rates": {"about": "By transition-state theory, at kT/h over the highest in free energy of the top and the two sides, with no tunnelling, diffusion or count of equivalent paths. Where two fragments meet, a constant is per site, and is to be multiplied by both coverages. The adsorbate's atoms vibrate harmonically on a rigid slab, with imaginary modes and those under 50 cm⁻¹ raised to that, which understates the entropy of what is loosely bound.", "°C": [200, 300, 400], "forward": {"rev-vdW-DF2_zero_point_change_to_the_top_eV": -0.02, "rev-vdW-DF2_prefactor_over_the_top_at_300_°C_per_s": "6.0e+12", "log10_rate_constant_per_s": {"rev-vdW-DF2": [11.1, 11.5, 11.7], "r²SCAN+rVV10": [11.5, 11.7, 11.9], "optB88-vdW": [11.3, 11.6, 11.8], "RPBE": [12.0, 12.2, 12.3], "range": [0.9, 0.7, 0.6], "range_without_RPBE": [0.4, 0.2, 0.2]}}, "backward": {"rev-vdW-DF2_zero_point_change_to_the_top_eV": 0.01, "rev-vdW-DF2_prefactor_over_the_top_at_300_°C_per_s": "2.5e+12", "log10_rate_constant_per_s": {"rev-vdW-DF2": [-5.5, -2.3, -0.1], "r²SCAN+rVV10": [-5.5, -2.4, -0.2], "optB88-vdW": [-4.9, -1.8, 0.3], "RPBE": [-5.6, -2.5, -0.2], "range": [0.7, 0.7, 0.5], "range_without_RPBE": [0.6, 0.6, 0.5]}}}, "in_rev-vdW-DF2": {"apart": {"Ti(CH3)Cp2*": "Ti to 3 Si and 1 Ti; C to 1 Ti (×6); H to 1 Ti", "Ti(CH3)(Cp)*": "Ti to 3 Si and 2 Ti; C to 1 Ti (×2); H to 1 Ti (×2)", "(Cp)*": "C to 1 Ti (×5)"}, "along_the_path": {"before": {"eV_against_the_top_on_the_structures_mesh": -0.16, "parting_Ti1–C8_Å": 2.55, "bonded": "Ti to 3 Si and 1 Ti; C to 1 Ti (×6); H to 1 Ti"}, "top": {"eV_against_the_top_on_the_structures_mesh": 0.0, "parting_Ti1–C8_Å": 2.86, "bonded": "Ti to 2 Si and 1 Ti; C to 1 Ti (×6); H to 1 Ti"}, "after": {"eV_against_the_top_on_the_structures_mesh": -0.83, "parting_Ti1–C8_Å": 4.0, "bonded": "Ti to 3 Si and 2 Ti; C to 1 Ti (×6); H to 1 Ti"}}, "at_the_top": {"bonds_to_the_slab_Å": {"Ti1–Si(s)": [2.54, 2.7], "Ti1–Ti(s)": [2.96], "C2–Ti(s)": [2.26], "H5–Ti(s)": [2.04], "C6–Ti(s)": [2.42], "C8–Ti(s)": [2.39], "C10–Ti(s)": [2.4], "C12–Ti(s)": [2.43], "C14–Ti(s)": [2.46]}, "own_bonds_Å": {"Ti1–C2": 2.29, "C6–C8": 1.42, "Ti1–H9": 2.1, "C8–C10": 1.43, "C10–C12": 1.42, "C6–C14": 1.42, "C12–C14": 1.42, "Ti1–C16": 2.45, "Ti1–C18": 2.41, "C16–C18": 1.42, "Ti1–C20": 2.36, "C18–C20": 1.42, "Ti1–C22": 2.39, "C20–C22": 1.42, "Ti1–C24": 2.43, "C16–C24": 1.42, "C22–C24": 1.42}, "bader_charge_e": -0.19, "bader_charges_e": {"Ti1": 1.44, "C2": -0.57, "C6": -0.14, "C8": -0.18, "C10": -0.14, "C12": -0.12, "C14": -0.13, "C16": -0.14, "C18": -0.13, "C20": -0.15, "C22": -0.16, "C24": -0.14}, "work_function_eV": {"clean": 4.37, "with_it": 3.93}, "d_band_centre_of_the_bonded_atoms_when_clean_eV": 0.96, "moment_of_the_cell_μB": 0.18, "largest_move_of_a_slab_atom_Å": 0.41, "wavenumbers_cm-1": "73i 61 75 85 95 106 132 154 156 188 227 230 272 273 284 287 336 357 399 496 580 587 587 591 681 765 776 786 792 794 805 812 826 827 829 871 879 888 901 982 999 1008 1022 1045 1050 1052 1058 1125 1126 1226 1241 1246 1340 1346 1356 1363 1365 1406 1414 1416 1422 1426 2625 2934 2986 2999 3105 3117 3126 3128 3136 3136 3145 3150 3150", "structure_Å": "Ti1 0.00 0.00 1.80; C2 1.65 -1.52 2.27; H3 2.15 -0.87 3.01; H4 1.20 -2.36 2.82; H5 2.57 -1.96 1.77; C6 3.26 2.24 2.42; H7 4.00 1.44 2.47; C8 1.85 2.08 2.49; H9 1.40 1.15 2.86; C10 1.24 3.37 2.44; H11 0.17 3.58 2.51; C12 2.28 4.32 2.37; H13 2.14 5.40 2.34; C14 3.52 3.63 2.38; H15 4.50 4.10 2.38; C16 -0.76 0.90 3.95; H17 -0.29 1.78 4.39; C18 -0.35 -0.44 4.14; H19 0.47 -0.78 4.76; C20 -1.22 -1.27 3.38; H21 -1.18 -2.35 3.31; C22 -2.16 -0.43 2.73; H23 -3.00 -0.77 2.12; C24 -1.86 0.92 3.06; H25 -2.41 1.79 2.73; Si(s) -0.50 -0.42 -0.65; Si(s) -0.62 1.98 0.08; Ti(s) 1.51 -1.84 0.04; Ti(s) 2.31 3.00 0.33"}}, "notes": ["Whatever has over nine atoms other than H is in a wider cell than the rest. Each energy is taken against its own cell's clean slab."], "doubts": ["Some of these results are doubtful; see the notes after them."], "notes_on_the_results": {"doubts": ["Ti(CH3)Cp2* has a ring that lies on the slab, and holds its Ti by only one carbon, so it's well on the way to splitting."]}, "run_times": ["a search for a fragment's poses with the learned potential PET-MAD (145 atoms): 1,961 s on 16 vCPUs (Intel Xeon).", "a search for a step's saddles with the learned potential PET-MAD (145 atoms): 2,498 s on 16 vCPUs (AMD EPYC).", "rev-vdW-DF2 search for a saddle and its ends in our DFT code, with the learned potential PET-MAD choosing the steps (145 atoms): 2,943 s on 16 vCPUs (AMD EPYC).", "rev-vdW-DF2 relaxation of a slab in our DFT code (120 atoms): 102 s on 16 vCPUs (AMD EPYC).", "rev-vdW-DF2 single point on a slab in our DFT code, with a search for lower electronic states, 2 runs (120 atoms): 82 to 512 s each on 16 vCPUs (AMD EPYC, Intel Xeon).", "r²SCAN+rVV10 single point on a slab in our DFT code, with a search for lower electronic states (120 atoms): 370 s on 16 vCPUs (AMD EPYC).", "optB88-vdW single point on a slab in our DFT code, with a search for lower electronic states (120 atoms): 191 s on 16 vCPUs (Intel Xeon).", "RPBE single point on a slab in our DFT code, with a search for lower electronic states (120 atoms): 67 s on 16 vCPUs (AMD EPYC).", "searches for saddles and their ends with a learned potential, and not DFT (145 atoms): 35 s on one shared H100.", "rev-vdW-DF2 single point on a slab in our DFT code, with a search for lower electronic states (145 atoms): 623 s on 32 vCPUs (Intel Xeon).", "r²SCAN+rVV10 single point on a slab in our DFT code, with a search for lower electronic states (145 atoms): 453 s on 32 vCPUs (Intel Xeon).", "optB88-vdW single point on a slab in our DFT code, with a search for lower electronic states (145 atoms): 203 s on 32 vCPUs (AMD EPYC).", "RPBE single point on a slab in our DFT code, with a search for lower electronic states (145 atoms): 308 s on 32 vCPUs (AMD EPYC).", "rev-vdW-DF2 force constants of an adsorbate by finite differences in our DFT code, 5 runs (145 atoms): 2,096 to 5,586 s each on 16 vCPUs (AMD EPYC, Intel Xeon)."]}